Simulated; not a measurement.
{"formula": "CsVO(SO4)2", "space_group": "P2_1/c", "property": "band gap under pressure", "method": {"name": "r²SCAN, from cells of slightly less and more volume with the shape and atoms relaxed, at 0 K", "program": "dft", "known_error": "In our tests of r²SCAN on nine mostly stiff crystals without moments, the gap's dE/d ln V was on average 1.0 eV from the measured one and its dE/dP 7 meV per GPa, though a soft crystal's error per GPa can be many times that."}, "notes": ["The remaining notes are on the crystal's structure and ground state.", "In our tests on thirteen oxides of pentavalent V, the gap in r²SCAN was from 13% narrower than the measured one to 30% wider, and more often wider."], "caution": "Some of these results are doubtful; see the notes after them.", "structure": {"cell": {"a": 9.919, "b": 8.922, "c": 10.234, "beta": 115.14}, "sites": [["Cs", "4e", 0.0364, 0.1809, 0.1909], ["V", "4e", 0.491, 0.1576, 0.7903], ["S", "4e", 0.2568, 0.5949, 0.1049], ["S", "4e", 0.3169, 0.1219, 0.0223], ["O", "4e", 0.1578, 0.0978, 0.9517], ["O", "4e", 0.1636, 0.6937, 0.1423], ["O", "4e", 0.1844, 0.5184, 0.9688], ["O", "4e", 0.3271, 0.0185, 0.727], ["O", "4e", 0.3521, 0.1933, 0.1675], ["O", "4e", 0.3754, 0.2132, 0.9406], ["O", "4e", 0.3889, 0.6821, 0.1029], ["O", "4e", 0.3948, 0.5278, 0.5524], ["O", "4e", 0.437, 0.6139, 0.8122]], "relaxed_in": "r²SCAN", "starting_structure": "a calculated one from the Materials Cloud three-dimensional crystals database, as copied in the data set Massive Atomic Diversity"}, "values": {"gap_slope_with_pressure_meV_per_GPa": 40.5, "gap_slope_with_log_volume_eV": -0.97, "least_direct_gap_slope_with_log_volume_eV": -0.96, "hydrostatic_bulk_modulus_GPa": 23.9}, "ground_state": {"method": "r²SCAN", "program": "dft", "energy_above_hull_meV_per_atom": 0, "band_gap_eV": 2.08, "magnetic_order": "none"}, "notes_on_the_results": {"notes": ["With 2% less and more volume (steps of 0.02 in ln V), and the shape and atoms relaxed, the pressure changes by +0.50 and −0.45 GPa, which is a bulk modulus of 23.9 GPa. Each 1% of volume changes a by 0.49%, b by 0.33% and c by 0.21%, and the angles too.", "The r²SCAN gap changes by +18 meV when squeezed and by −21 meV when stretched, so dE/d ln V is −0.97 eV and dE/dP is 40.5 meV per GPa.", "The gap stays direct, so the least direct gap has nearly the same slope.", "A slope of under 1 eV in the volume is within the method's error, so even its sign is unsure."]}, "run_times": {"this_property": ["r²SCAN relaxation in a fixed cell, 9 runs (52 atoms, 60 k-points): from 23 s (2 steps) to 2.3 min (8 steps) on 16 vCPUs, summing to 10 min.", "r²SCAN single point with band energies, 3 runs (52 atoms, 16 k-points): from 15 s to 22 s (both of those: bands at 23 k-points) on 16 vCPUs, summing to 56 s.", "Together these used 3.0 vCPU-hours."]}}